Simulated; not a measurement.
{"formula": "La3Cu4Ga2", "space_group": "C2/m", "property": "electric field gradients and quadrupole couplings", "method": {"name": "r²SCAN", "program": "dft", "known_error": "In our tests on 74 crystals, 83 quadrupole couplings of various elements lay typically 10% from the measured ones, and within 25% four times in five, though small ones can be far off."}, "notes": ["The gradients are for atoms at rest. Vzz is the tensor's principal value of largest size. A coupling is the size of eQVzz/h, for the isotope's tabulated quadrupole moment Q (Stone, IAEA, INDC(NDS)-0833, 2021). A site's number counts its element's sites in the structure's order."], "caution": "Some of these results are doubtful; see the notes after them.", "values": {"sites": {"La1": {"Vzz_1e21_V_per_m2": 1.33, "asymmetry": 0.45, "isotope": "139La", "quadrupole_coupling_size_MHz": 6.64, "highest_NQR_line_MHz": 1.39}, "La2": {"Vzz_1e21_V_per_m2": 8.81, "asymmetry": 0.2, "isotope": "139La", "quadrupole_coupling_size_MHz": 43.9, "highest_NQR_line_MHz": 9.37}, "Cu1": {"Vzz_1e21_V_per_m2": 3.06, "asymmetry": 0.78, "Vzz_axis": "at 81° to its shortest bond (to Ga)", "isotope": "63Cu", "quadrupole_coupling_size_MHz": 16.3, "highest_NQR_line_MHz": 8.93}, "Cu2": {"Vzz_1e21_V_per_m2": 8.7, "asymmetry": 0.07, "Vzz_axis": "at 83° to its shortest bond (to Ga)", "isotope": "63Cu", "quadrupole_coupling_size_MHz": 46.3, "highest_NQR_line_MHz": 23.1}, "Ga": {"Vzz_1e21_V_per_m2": 6.22, "asymmetry": 0.52, "isotope": "69Ga", "quadrupole_coupling_size_MHz": 25.7, "highest_NQR_line_MHz": 13.4}}}, "structure": {"cell": {"a": 10.914, "b": 4.42, "c": 8.483, "beta": 111.74}, "sites": [["La", "2a", 0, 0, 0], ["La", "4i", 0.3596, 0, 0.3142], ["Cu", "4i", 0.0983, 0, 0.4193], ["Cu", "4i", 0.2749, 0, 0.9387], ["Ga", "4i", 0.3472, 0, 0.6838]], "relaxed_in": "r²SCAN", "starting_structure": "a calculated one from the Alexandria database"}, "ground_state": {"method": "r²SCAN", "program": "dft", "energy_above_hull_meV_per_atom": 36, "magnetic_order": "none"}, "notes_on_the_results": {"notes": ["By Löwdin's projections, Cu1's d orbitals hold 9.69 electrons, and dxy + dx²−y² − (dxz + dyz)/2 − dz² is 0.00, with z along the axis of Vzz; Cu2's d orbitals hold 9.70 electrons, and dxy + dx²−y² − (dxz + dyz)/2 − dz² is −0.01, with z along the axis of Vzz. These counts move charge from anions to cations, so they compare only between sites with like neighbours, and to about 0.03 electron. A positive imbalance makes Vzz more positive, but uneven p orbitals, which aren't counted, often outweigh it.", "At La1, La2 and Ga, a coarser mesh of k-points may change the gradient by up to a quarter, or by 0.04 × 10²¹ V/m² where it is small."]}, "run_times": {"this_property": ["r²SCAN single point with electric field gradients, 2 runs (9 atoms): 27 s (960 k-points) and 57 s (2,304 k-points) on 16 vCPUs (AMD EPYC).", "r²SCAN single point (9 atoms, 480 k-points): 20 s on 16 vCPUs (AMD EPYC).", "Together these used 28 vCPU-minutes."]}}